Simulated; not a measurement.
{"formula": "Mg2AuIn2", "space_group": "I4/mmm", "property": "plasma frequency and Fermi velocity", "method": {"name": "r²SCAN", "program": "The DFT code and BoltzTraP2 26.3.1", "known_error": "In our tests on 28 metals, its plasma frequencies missed the measured ones by 13% in the median and were mostly too high, most of all in the magnets Fe and FeSn, at 1.7 and 2.6 times the measured."}, "notes": ["BoltzTraP2 interpolated the bands from 1300 irreducible k-points. The sums over the Fermi surface are at 300 K, without spin–orbit coupling. The plasma frequency is Drude's, unscreened. All electrons are taken to have one mean free path λ, which isn't calculated. Correlations that make electrons heavier are left out."], "values": {"plasma_frequency_eV": 8.45, "rms_fermi_velocity_1e5_m_per_s": 13.0, "resistivity_times_mean_free_path_1e-16_ohm_m2": 9.36, "lowest_plasma_frequency_eV": 7.93, "highest_plasma_frequency_eV": 8.7, "resistivity_times_mean_free_path_along_best_axis_1e-16_ohm_m2": 8.82, "resistivity_times_mean_free_path_along_worst_axis_1e-16_ohm_m2": 10.7}, "structure": {"cell": {"a": 3.182, "c": 21.308}, "sites": [["Mg", "4e", 0, 0, 0.4212], ["Au", "2a", 0, 0, 0], ["In", "4e", 0, 0, 0.1892]], "relaxed_in": "r²SCAN", "starting_structure": "a calculated one from the Alexandria database"}, "ground_state": {"method": "r²SCAN", "program": "dft", "energy_above_hull_meV_per_atom": 46, "magnetic_order": "none"}, "notes_on_the_results": {"notes": ["The plasma frequency is 8.70 eV in the ab plane and 7.93 along c, with a root mean square of 8.45. On their own k-mesh, these sums have 0.35 states per eV and atom at the Fermi level.", "The resistivity times λ is 8.82 × 10⁻¹⁶ Ω m² in the ab plane and 10.7 along c, with a harmonic mean of 9.36."]}, "run_times": {"this_property": ["r²SCAN single point with band energies, 5 runs (5 atoms, 400 k-points): from 15 s (bands at 72 k-points) to 27 s (bands at 320 k-points) on 4 vCPUs (Intel Xeon), summing to 1.9 min.", "r²SCAN single point with band energies, 2 runs (5 atoms, 400 k-points): 9 s (bands at 456 k-points) and 13 s (bands at 1,300 k-points) on 16 vCPUs (Intel Xeon).", "BoltzTraP2, band interpolation and Boltzmann transport, 4 runs (5 atoms, 5 bands): from 11 s (72 irreducible k-points) to 21 s (1,300 irreducible k-points) on 4 vCPUs (Intel Xeon), summing to 58 s.", "Together these used 17 vCPU-minutes."]}}